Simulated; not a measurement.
{"formula": "HfFe4Au", "space_group": "F-43m", "property": "optical response and colour of a metal", "method": {"name": "r²SCAN", "program": "dft", "known_error": "In our tests on 21 metals, its reflectance near 633 nm missed the measured one by 4 percentage points in the median, but by 19 to 28 in copper, TiN and AuAl₂, and in an earlier test by 38 in VN."}, "notes": ["The spectrum is that of independent particles, without local fields or spin–orbit coupling. The free electrons' damping isn't calculated, but taken as 0.1 eV. The transitions between bands are smeared by 0.1 eV, and their lifetimes, which would smooth peaks and dips, are left out.", "A reflectance is a flat surface's at normal incidence, and the colour is that of its mirror reflection in daylight. They and ε are means over polarisations. The film is free-standing and has that mean ε, and the sunlight is AM1.5G. The sphere is far smaller than the wavelength, and a value for a range is a mean over photon energy.", "These are the figures of the magnetic order that is given, and can change much with that order. The plasma energy and colour can be far off if the moments are false.", "The lowest plasmon is taken as the first energy at which ε₁ rises through zero with an ε₂ under 2, or under 5 if that zero is sharp. The strongest peak of energy loss can lie far higher. Over 8 eV ε₁ often grazes zero, so the plasmon can be many eV wide, and another zero could have counted. Its energy hasn't been tested against measurement.", "The remaining notes are on the crystal's structure and ground state.", "r²SCAN puts the magnetic metals Cr, Fe and Co too low in energy beside many of their compounds, so one that has been made can seem unstable, most of all where that element is among its competing phases.", "r²SCAN can give a metal moments that are too large, or that the real one lacks, and can choose the wrong order."], "structure": {"cell": {"a": 6.943}, "sites": [["Hf", "4a", 0, 0, 0], ["Fe", "16e", 0.626, 0.626, 0.626], ["Au", "4c", 0.25, 0.25, 0.25]], "relaxed_in": "r²SCAN", "starting_structure": "a calculated one from the Alexandria database"}, "values": {"unscreened_plasma_energy_of_free_electrons_eV": 3.35, "lowest_plasmon_eV": 13.45, "interband_onset_eV": null, "reflectance_percent": {"450 nm": 52, "550 nm": 60, "633 nm": 61, "650 nm": 61}, "permittivity_at_633_nm": {"ε1": -5.0, "ε2": 26}, "interband_ε2": {"0.5 eV": 51, "0.75 eV": 79, "1 eV": 54, "1.25 eV": 33, "1.5 eV": 36, "2 eV": 25, "3 eV": 13, "5 eV": 9.9}, "plasmonic_quality_−ε1/ε2_at_633_nm": 0.19, "colour_CIELAB": {"L*": 82, "a*": -1, "b*": 7, "C*": 7}, "sunlight_absorbed_by_an_opaque_piece_percent": 38, "daylight_through_a_10_nm_film_percent": 21, "absorption_of_a_small_sphere_in_water_um2_per_um3": {"400 to 700 nm": 16, "700 to 1350 nm": 3.9}, "mean_interband_ε2_from_800_to_2500_nm": 53}, "ground_state": {"method": "r²SCAN", "program": "dft", "energy_above_hull_meV_per_atom": 65, "magnetic_order": "ferrimagnetic"}, "notes_on_the_results": {"notes": ["The mean ε₁ first rises through zero at 0.38 eV, but with an ε₂ of 63 that is too damped to count as a plasmon. The lowest zero that is sharp, or has little loss, is the plasmon at 13.45 eV.", "Up to 8 eV, the mean ε₂ of the transitions between bands has a local peak of 78 at 0.8 eV. It is already over 1 at 0.3 eV, the lowest energy that is looked at, so no onset is given. A clear window, in which it stays under 1 just above the plasmon, is looked for only where the plasmon lies under 5 eV.", "The absorption of a small sphere of it in water has no strong, clear peak between 0.5 and 5 eV, but rises to 54 μm² per μm³ by 5 eV. The sphere's plasmon needs ε₁ near −3.5 and a small ε₂."]}, "run_times": {"this_property": ["r²SCAN single point with independent-particle optics (6 atoms, 1,024 k-points, 112 bands, k·p interpolation between the k-points, spin-polarised): 2.9 min on 4 vCPUs (Intel Xeon)."]}}